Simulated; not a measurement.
{"formula": "MnFeNiAl", "space_group": "F-43m", "property": "optical response and colour of a metal", "method": {"name": "r²SCAN", "program": "dft", "known_error": "In our tests on 21 metals, its reflectance near 633 nm missed the measured one by 4 percentage points in the median, but by 19 to 28 in copper, TiN and AuAl₂, and in an earlier test by 38 in VN."}, "notes": ["The spectrum is that of independent particles, without local fields or spin–orbit coupling. The free electrons' damping isn't calculated, but taken as 0.1 eV. The transitions between bands are smeared by 0.1 eV, and their lifetimes, which would smooth peaks and dips, are left out.", "A reflectance is a flat surface's at normal incidence, and the colour is that of its mirror reflection in daylight. They and ε are means over polarisations. The film is free-standing and has that mean ε, and the sunlight is AM1.5G. The sphere is far smaller than the wavelength, and a value for a range is a mean over photon energy.", "These are the figures of the magnetic order that is given, and can change much with that order. The plasma energy and colour can be far off if the moments are false.", "The lowest plasmon is taken as the first energy at which ε₁ rises through zero with an ε₂ under 2, or under 5 if that zero is sharp. The strongest peak of energy loss can lie far higher. Over 8 eV ε₁ often grazes zero, so the plasmon can be many eV wide, and another zero could have counted. Its energy hasn't been tested against measurement.", "The remaining notes are on the crystal's structure and ground state.", "r²SCAN puts the magnetic metals Cr, Fe and Co too low in energy beside many of their compounds, so one that has been made can seem unstable, most of all where that element is among its competing phases.", "r²SCAN can give a metal moments that are too large, or that the real one lacks, and can choose the wrong order."], "caution": "The crystal's structure or ground state is in some doubt; see the notes after the results.", "structure": {"cell": {"a": 5.734}, "sites": [["Mn", "4a", 0, 0, 0], ["Fe", "4c", 0.25, 0.25, 0.25], ["Ni", "4d", 0.75, 0.75, 0.75], ["Al", "4b", 0.5, 0.5, 0.5]], "relaxed_in": "r²SCAN", "starting_structure": "a calculated one from the Open Quantum Materials Database"}, "values": {"unscreened_plasma_energy_of_free_electrons_eV": 2.67, "lowest_plasmon_eV": 16.66, "interband_onset_eV": null, "reflectance_percent": {"450 nm": 52, "550 nm": 53, "633 nm": 54, "650 nm": 55}, "permittivity_at_633_nm": {"ε1": 3.5, "ε2": 24}, "interband_ε2": {"0.5 eV": 80, "0.75 eV": 38, "1 eV": 19, "1.25 eV": 19, "1.5 eV": 25, "2 eV": 23, "3 eV": 17, "5 eV": 6.2}, "colour_CIELAB": {"L*": 78, "a*": 0, "b*": 1, "C*": 1}, "sunlight_absorbed_by_an_opaque_piece_percent": 45, "daylight_through_a_10_nm_film_percent": 20, "absorption_of_a_small_sphere_in_water_um2_per_um3": {"400 to 700 nm": 12, "700 to 1350 nm": 4.7}, "mean_interband_ε2_from_800_to_2500_nm": 31}, "ground_state": {"method": "r²SCAN", "program": "dft", "energy_above_hull_meV_per_atom": 86, "magnetic_order": "ferrimagnetic"}, "notes_on_the_results": {"notes": ["The mean ε₁ first rises through zero at 0.34 eV, but with an ε₂ of 101 that is too damped to count as a plasmon. The lowest zero that is sharp, or has little loss, is the plasmon at 16.66 eV.", "Up to 8 eV, the mean ε₂ of the transitions between bands has a local peak of 28 at 1.7 eV. It is already over 1 at 0.3 eV, the lowest energy that is looked at, so no onset is given. A clear window, in which it stays under 1 just above the plasmon, is looked for only where the plasmon lies under 5 eV.", "The absorption of a small sphere of it in water has no strong, clear peak between 0.5 and 5 eV, but rises to 74 μm² per μm³ by 5 eV. The sphere's plasmon needs ε₁ near −3.5 and a small ε₂.", "The remaining notes are on the crystal's structure and ground state.", "In its magnetic order, a distortion shifts atoms by up to 0.04 Å, which is averaged out in the structure that is given."]}, "run_times": {"this_property": ["r²SCAN single point with independent-particle optics (16 atoms, 1,372 k-points, 237 bands, k·p interpolation between the k-points, spin-polarised): 3.2 min on 16 vCPUs (AMD EPYC)."]}}